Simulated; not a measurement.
{"formula": "Cu2HgIn2S5", "space_group": "Cm", "property": "point defect", "of": {"defect": "Mg on In's site", "site": ["In", "2a", 0.7924, 0, 0.8068]}, "method": {"name": "HSE06 supercell at one k-point, with the atoms held where r²SCAN left them after a search in PBEsol, and corrected for its size", "program": "VASP 6.6.1, with our DFT code for the band gap and the permittivities, and pydefect 0.10.1 for the correction", "known_error": "Only two deep acceptors' levels were checked, which were 0.06 and 0.13 eV deeper than measured; those tests had no host whose gap r²SCAN closes."}, "notes": ["Charges from +1 to −1 were calculated, in a supercell of 50 atoms whose images lie 9.7 Å apart. There, at one mean-value k-point, away from Γ, VASP relaxed eleven defect structures with PBEsol, and then, with r²SCAN, the best at each charge that the defect held. A relaxation stops, often at its first step in the second functional, once it is predicted to gain under 4 meV more in the first or 8 meV in the second, and that gain is counted. One that runs out of steps may have up to 50 meV left. The size correction (after Kumagai and Oba) uses a static permittivity of 13.9 to 15.8 by axis, from our DFT code's perturbation theory with r²SCAN. That functional gives this crystal next to no gap, so the permittivity is a rough one, from a coarse k-mesh that avoids the points of high symmetry. Of two sites it is on the one that is lowest at a charge of −1, by 0.21 eV in PBEsol. Its other charges were started only there, and on another site its levels may differ.", "A shallow level's depth isn't the hybrid's own, since the model takes its mass and permittivity from the study in r²SCAN.", "The remaining notes are on the crystal's structure and ground state.", "r²SCAN puts Cu's and Ag's filled d levels too high, so such a compound's gap is typically 0.6 to 1.1 eV too narrow, and can close."], "caution": "Some of these results are doubtful; see the notes after them.", "structure": {"cell": {"a": 20.693, "b": 3.966, "c": 5.594, "beta": 105.4}, "sites": [["Cu", "2a", 0, 0, 0], ["Cu", "2a", 0.1904, 0, 0.1943], ["Hg", "2a", 0.4031, 0, 0.4162], ["In", "2a", 0.5949, 0, 0.6054], ["In", "2a", 0.7924, 0, 0.8068], ["S", "2a", 0.0946, 0, 0.3321], ["S", "2a", 0.2857, 0, 0.526], ["S", "2a", 0.4997, 0, 0.7936], ["S", "2a", 0.6939, 0, 0.9818], ["S", "2a", 0.9012, 0, 0.1216]], "relaxed_in": "r²SCAN", "starting_structure": "a calculated one, made by putting other elements into a structure from the Materials Project or the Crystallography Open Database and relaxing it with the learned potential PET-OMat"}, "values": {"host_band_gap_eV": 0.74, "stable_charges": [0, -1], "transition_levels": [{"charges": "0/-1", "above_valence_band_eV": 0.03, "below_conduction_band_eV": 0.72, "kind": "shallow acceptor"}]}, "ground_state": {"method": "r²SCAN", "program": "our DFT code", "energy_above_hull_meV_per_atom": 13, "magnetic_order": "none"}, "notes_on_the_results": {"notes": ["VASP then ran HSE06 on two of the defect's structures and on the perfect cell, with the atoms held. Those are the states that were stable in r²SCAN or might become so, and the hybrid hasn't tested any other charge. The valence-band top is the perfect cell's highest level, moved by r²SCAN's step from its k-point to the true top, and the gap of 0.7 eV is HSE06's by our DFT code. Spin–orbit coupling is left out, and may narrow that gap by up to a few tenths of an eV.", "As the Fermi level rises through the gap, the defect's charge goes from 0 to −1. (0/−1) is shallow: no deeper state of its hole was found, and a hydrogen-like model with a calculated band mass of 0.43 free-electron masses binds it by roughly 0.027 eV. No positive state was found to be stable in the gap.", "Counting from the valence-band top, the study from r²SCAN's energies, in the same gap, has (0/−1) shallow, about 0.027 eV from the valence-band top by a hydrogen-like model.", "At a charge of −1, it has 4 S at 2.43 to 2.47 Å, where In had 4 S at 2.46 to 2.51 Å.", "In HSE06 some of the charge is in a band at a charge of 0, so that state is left out.", "These further numbers aren't settled. A state at a charge of 0 isn't counted, since some of the charge is in a band. If it is counted, then by HSE06's own states, at 0 and −1, (0/−1) lies 0.06 eV inside the valence band. The energy of so spread a hole depends on the cell. At its one k-point, the perfect crystal's highest filled level lies 0.33 eV below the valence-band top, and the hole gains up to 0.12 eV by exchange with itself.", "With so narrow a gap in r²SCAN the bands are far from parabolic, so the band mass is rough, and so is a shallow level's depth. Only the nearest neighbours are listed, so longer bonds may be left out.", "In r²SCAN the crystal's bands meet or nearly do, so its step to the valence-band top is rough."]}, "run_times": {"this_property": ["Our DFT code, r²SCAN single point (10 atoms, 40 k-points): 10 s on 4 vCPUs (AMD EPYC).", "Our DFT code, HSE06 single point with band energies, 2 runs (10 atoms, 100 k-points): 4.4 min (bands at 1 k-point) and 7.2 min (bands at 5 k-points) on 16 vCPUs (AMD EPYC).", "Our DFT code, HSE06 single point (10 atoms, 100 k-points): 3.1 min on 16 vCPUs (AMD EPYC).", "Our DFT code, r²SCAN single point with band energies (10 atoms, 100 k-points, bands at 4 k-points): 22 s on 4 vCPUs (AMD EPYC).", "Our DFT code, r²SCAN DFPT permittivity and Born charges with their ground state (10 atoms, 48 k-points): 2.5 min on 16 vCPUs (AMD EPYC).", "Our DFT code, r²SCAN DFPT Γ-point phonons with their ground state (10 atoms, 48 k-points): 17 min on 16 vCPUs (AMD EPYC).", "pydefect, finite-size charge corrections, 11 runs: 2 to 3 s each on 4 vCPUs (AMD EPYC), summing to 26 s.", "Its runs, timed or not, include those on the perfect crystal, and the semilocal search for the defect's structures."]}}